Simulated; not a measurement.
{"material": "rutile TiO₂ with 1 Sn for Ti in 8 formula units, as a (001) film at +2% biaxial strain", "wanted": "its permittivity, soft modes and gap, as a capacitor's dielectric", "series": ["rutile TiO₂ with 1 M for Ti in 8 formula units, as a (001) film at +2% biaxial strain: M changes", "rutile TiO₂ with 1 Sn for Ti in 8 formula units, as a (hkl) film at +2% biaxial strain: the film's plane changes", "rutile TiO₂ with 1 Sn for Ti in 8 formula units, as a (001) film under biaxial strain: the strain changes"], "method": "Plane-wave PAW DFT in VASP 6.6.1 (a patched build, r10), at 0 K and without spin, in a neutral periodic cell, Ti₇SnO₁₆. It has a cutoff of 600 eV, mostly the GW potentials, a correction for Pulay stress, and 16 k-points, moved a quarter of a step off Γ. The learned potential PET-MAD searched for distortions from 33 shaken starts, and PBEsol relaxed its lowest 3 minima and went on from the lowest. Each functional relaxed the atoms and the lattice itself, and went on downhill wherever a vibration at Γ was unstable, alone or with a strain, whose stiffness was taken from the learned potential. So only distortions with this cell's period were tried. The film is a bulk cell with no surfaces, which can stretch and shear out of its plane. Its strain is counted from the stress-free cell's lattice in the same functional, with the shear that its dopants' order gives it, and is positive in tension. Force constants are by central differences: along all 69 directions in PBEsol, and along the soft and polar ones (12 in r²SCAN+rVV10 and 17 in the LDA) in the others, with PBEsol's between the rest. Optical permittivities and Born charges are by perturbation theory, which VASP doesn't have for meta-GGAs. So each permittivity that is labelled r²SCAN+rVV10 has that functional's structure and forces, but PBEsol's optical part and Born charges on that structure. For fields of 1 MV/cm, the atoms are relaxed at fixed strain under the field's forces on their zero-field Born charges, with the symmetry that the field leaves. Gaps are on a finer mesh through Γ. A hybrid's is for the r²SCAN+rVV10 structure, as PBEsol's gap there plus the hybrid's change from it on a coarse mesh. The dielectric-dependent hybrid is PBE0 with its share of exact exchange set to 1 over PBEsol's mean optical permittivity there.", "definitions": "Permittivities are relative and at fixed strain, for one domain with classical ions at 0 K, and have no part from moving walls, hopping defects or carriers. a, b and c are the conventional axes of the ideal rutile structure, as this cell deforms them. Where it shears them, values along a, b and c are along the three perpendicular directions that lie nearest to them. A mean is a third of the trace. A numerical range is for every force constant being 0.1 eV/Å² stiffer or softer, and a permittivity is given as over a value where a direction that carries a dipole is too flat to resolve. The permittivity between two fields is the change in electric displacement over the change in field, each applied to the relaxed cell. An axis's soft mode is the lowest transverse vibration that gives at least a tenth of the ions' permittivity along it, or else the one that gives most. Where several give about a tenth, a slight change in the forces can change which that is. Even with no strain, a film's plane can split equal vibrations, and so their share. A negative frequency is an imaginary one. A polar distortion is one that allows a polarisation which the ions on their ideal sites wouldn't, and may be only a dopant's off-centring. Shifts are from the nearest ideal sites, less the anions' mean shift. Their polarisation has no part from the electrons, and includes that of the atoms that move around a dopant or vacancy, which isn't ferroelectricity. Space groups hold within 0.012 Å, and coordinations are Hoppe's effective ones. A cell's framework is the bonds of the cations on Ti's sites, up to 1.3 times each one's mean length. The cell counts as its phase while it keeps most of the ideal framework's bonds, gains few others, and keeps roughly its shape, so it may be tilted, distorted, or rebuilt around a dopant.", "known_errors": ["Against measurements, where the first method is judged by marks that were set beforehand. In these checks alone, a cell with any polar distortion counts as having a 1/ε of 0, since none of the measured crystals is ferroelectric.", "1/ε of rutile, anatase, SnO₂ and GeO₂ at room temperature, in r²SCAN+rVV10, PBEsol and the LDA: 7 values are off by a mean 27%, 31% and 21%, or with signs −23%, −31% and −19% (mark 20%). That misses.", "1/ε of rutile, titanates and BaZrO₃ under 50 K, in r²SCAN+rVV10, PBEsol and the LDA: 6 values are off by a mean 32%, 49% and 31%, or with signs −27%, −49% and −2.7% (mark 20%). That misses.", "1/ε between undoped oxides or their axes, in r²SCAN+rVV10, PBEsol and the LDA: 20 changes are off by 23%, 24% and 26% of their mean size (mark 50%); the sign is right in 20, 20 and 20 of 20 (mark 80%). That passes. Scored again afterwards, with each polar cell's own permittivity: 20 changes are off by 24%, 26% and 26% of their mean size; the sign is right in 20, 19 and 20 of 20.", "1/ε with doping or alloying, in rutile, perovskites and MgO, where Al in rutile has only a sign, in r²SCAN+rVV10, PBEsol and the LDA: 7 changes are off by 132%, 122% and 136% of their mean size (mark 50%); the sign is right in 8, 5 and 7 of 10 (mark 80%). That misses. Scored again afterwards, with each polar cell's own permittivity: 7 changes are off by 62%, 72% and 63% of their mean size; the sign is right in 8, 6 and 7 of 10.", "Anatase's soft mode under strain, with no measurement on strained rutile, in r²SCAN+rVV10, PBEsol and the LDA: 3 changes are off by 113%, 121% and 62% of their mean size (mark 50%); the sign is right in 3, 3 and 3 of 3 (mark 100%). That misses.", "SrTiO₃'s permittivity between ±1 MV/cm at room temperature, from a fit that is probably extrapolated, and which of two directions in rutile a field lowers more, in r²SCAN+rVV10, PBEsol and the LDA: 1 value is off by 39%, 54% and 17%, or with signs 39%, 54% and 17% (mark 30%); the sign is right in 1, 1 and 1 of 1 (mark 100%). That misses.", "Undoped oxides' soft modes at room temperature, in r²SCAN+rVV10, PBEsol and the LDA: 11 values are off by a mean 17%, 27% and 15%, or with signs −14%, −27% and −9% (mark 15%). That misses.", "Lattice constants from rutile to RuO₂, IrO₂ and SnO₂, in r²SCAN+rVV10, PBEsol and the LDA: 6 changes are off by 10%, 17% and 16% of their mean size (mark 20%); the sign is right in 6, 6 and 6 of 6 (mark 100%). That passes.", "Undoped oxides' lattice constants at room temperature, in r²SCAN+rVV10, PBEsol and the LDA: 12 values are off by a mean 0.2%, 0.3% and 1.2%, or with signs −0.2%, −0.3% and −1.2% (mark 0.5%). That passes.", "Undoped oxides' optical permittivity, which for the first method is PBEsol's on its structure, in r²SCAN+rVV10, PBEsol and the LDA: 7 values are off by a mean 15%, 16% and 15%, or with signs 15%, 16% and 15% (mark 10%). That misses.", "Undoped oxides' gaps, mostly optical ones, in HSE06, the dielectric-dependent hybrid, r²SCAN+rVV10, PBEsol and the LDA: 18 values are off by a mean 8%, 6%, 29%, 42% and 40%, or with signs −2.6%, 3.0%, −29%, −42% and −40% (mark 10%); 11 changes are off by 38%, 20%, 38%, 48% and 43% of their mean size (mark 50%); the sign is right in 10, 11, 10, 9 and 10 of 11 (mark 80%). That passes.", "Undoped rutile TiO₂ is much too soft here. Its permittivity in r²SCAN+rVV10 is about 270 along a and 440 along c, against a measured 90 and 167 at room temperature, and 115 and 251 at 4 K (Samara and Peercy). So it probably turns polar too readily with strain or dopants. In PBEsol even the stress-free crystal distorts, by its vibration at (½, ½, ¼), which the real one doesn't.", "A ferroelectric cell's permittivity is that of one frozen domain. So a dopant or strain that makes it more polar can lower it here, and yet raise it at room temperature, by bringing the Curie point nearer. No such permittivity has a check against measurements.", "A finer k-mesh moved a soft mode's force constant by up to 0.1 eV/Å² in rutile, anatase and SrTiO₃, which is about 3% of a permittivity of 100, and 30% of one of 1,000. Equivalent axes can differ by as much. Four cases were repeated whole on finer meshes, which moved their gaps by under 1%.", "In the first 63 repeats in Quantum ESPRESSO, with other potentials, PBEsol's 1/ε differed by a median 3%. Soft crystals differed more: KTaO₃'s permittivity was about 330 here and 2,500 there, and BaO's 109 and 75.", "A doped cell is one arrangement, and not an average over them. So the arrangement, and the cell's shape, can decide the sign of a change, and of a trend with the share.", "The learned potential slightly favours polar forms. Of the first 135 cells that were searched again from another seed, two ended lower, by 1 and 4 meV per formula unit. "], "doubts": ["Some of these results are doubtful; see the notes after them."], "principal_static_permittivities": {"r²SCAN+rVV10": [134, 208, 378], "PBEsol": [112, 136, 219]}, "its_share_of_the_ions'_permittivity": {"r²SCAN+rVV10": [0.51, 0.61, 0.53], "PBEsol": [0.33, 0.3, 0.41]}, "the_cell's_lowest_and_highest_optical_vibration_per_cm": {"PBEsol": [54, 766]}, "gap_eV": {"r²SCAN+rVV10": 2.36, "PBEsol": 2.02, "HSE06": 3.59, "dielectric-dependent hybrid": 3.33}, "dielectric-dependent_hybrid's_share_of_exact_exchange": 0.144, "space_group": {"r²SCAN+rVV10": "P1, with a polar distortion", "PBEsol": "P1, with a polar distortion", "LDA": "P-1"}, "a_b_c_A": {"r²SCAN+rVV10": [4.702, 4.702, 2.95], "PBEsol": [4.715, 4.715, 2.942]}, "angles_deg": {"r²SCAN+rVV10": [90.0, 90.0, 90.1], "PBEsol": [90.1, 90.0, 90.3]}, "volume_per_formula_unit_A3": {"r²SCAN+rVV10": 32.61, "PBEsol": 32.71}, "polarisation_of_the_ions'_shifts_by_formal_charges_uC_per_cm2": {"r²SCAN+rVV10": 3.4, "PBEsol": 5.4}, "as_a_film": {"energy_over_the_stress-free_cell_meV_per_formula_unit": {"r²SCAN+rVV10": 26.6, "PBEsol": 23.3}}, "what_explains_them_in_r²SCAN+rVV10": {"by_element": {"Ti": {"shortest_bond_A": 1.873, "coordination": 5.7, "largest_shift_A": 0.19}, "Sn": {"shortest_bond_A": 2.048, "coordination": 6.0, "largest_shift_A": 0.01}, "O": {"largest_shift_A": 0.09}}, "framework's_bonds": {"ideal": 48, "lost": 0, "new": 0}, "valence_edge": {"elements'_shares": {"O": 0.97}}, "conduction_edge": {"elements'_shares": {"Ti": 0.92, "O": 0.06}}}, "changes": {"from": "rutile TiO₂ with 1 Sn for Ti in 8 formula units, as a (001) film at 0% biaxial strain", "the gap, in eV": {"r²SCAN+rVV10": 0.07, "PBEsol": 0.1, "HSE06": 0.06, "dielectric-dependent hybrid": 0.12, "methods_agree_on_the_sign": "yes"}}, "r²SCAN+rVV10_structure": {"cell_A": [[4.696, 4.696, 0.0], [4.708, -4.708, 0.0], [-4.703, 0.011, -5.901]], "fractional_positions": {"Ti": "0.3666 0.8560 0.7581; 0.8830 0.3925 0.7419; 0.2642 0.2425 0.5020; 0.6263 0.1152 0.2499; 0.9872 0.0109 0.9964; 0.7407 0.7589 0.4999; 0.5081 0.4824 0.9996", "Sn": "0.1245 0.6268 0.2500", "O": "0.3737 0.1814 0.7466; 0.3731 0.5682 0.7473; 0.0567 0.7581 0.5143; 0.4576 0.7580 0.5136; 0.1247 0.3147 0.2495; 0.1255 0.9380 0.2509; 0.1931 0.4939 0.9859; 0.8762 0.0697 0.7533; 0.8763 0.6829 0.7522; 0.5559 0.2501 0.4982; 0.9413 0.2504 0.4972; 0.6253 0.4338 0.2504; 0.3086 0.0008 0.0033; 0.6941 0.0010 0.0022; 0.6254 0.8204 0.2510; 0.7921 0.4935 0.9862"}}, "notes_on_the_results": {"doubts": ["In the LDA a vibration that carries a dipole is so soft that the static permittivity normal to the film is uncertain by more than 20%.", "The cell has a polar distortion in r²SCAN+rVV10 and PBEsol but not in the LDA, so their static permittivities lie on opposite sides of a polar instability.", "In r²SCAN+rVV10 and PBEsol the cell is polar, so its permittivity may be a frozen ferroelectric's, and far from that at room temperature."]}, "run_times": ["a search with the learned potential PET-MAD, 2 runs (24 atoms): 127 to 247 s each on 16 vCPUs (AMD EPYC).", "PBEsol relaxation in VASP, 6 runs (24 atoms): 213 to 415 s each on 16 vCPUs (AMD EPYC, Intel Xeon).", "PBEsol forces on displaced atoms in VASP, 16 runs (24 atoms): 545 to 1,744 s each on 16 vCPUs (AMD EPYC, Intel Xeon).", "r²SCAN+rVV10 relaxation in VASP, 3 runs (24 atoms): 749 to 1,446 s each on 16 vCPUs (AMD EPYC, Intel Xeon).", "PBEsol permittivity and Born charges by perturbation theory in VASP, 3 runs (24 atoms): 1,095 to 1,957 s each on 16 vCPUs (AMD EPYC, Intel Xeon).", "r²SCAN+rVV10 forces on displaced atoms in VASP, 13 runs (24 atoms): 419 to 1,068 s each on 16 vCPUs (AMD EPYC, Intel Xeon).", "r²SCAN+rVV10 relaxation under constant forces in VASP, 7 runs (24 atoms): 743 to 2,019 s each on 16 vCPUs (AMD EPYC, Intel Xeon).", "r²SCAN+rVV10 levels on a fine mesh in VASP (24 atoms): 515 s on 16 vCPUs (AMD EPYC).", "PBEsol relaxation under constant forces in VASP, 2 runs (24 atoms): 316 to 967 s each on 16 vCPUs (Intel Xeon).", "PBEsol levels on a fine mesh in VASP, 3 runs (24 atoms): 179 to 266 s each on 16 vCPUs (AMD EPYC, Intel Xeon).", "LDA relaxation in VASP, 2 runs (24 atoms): 422 to 1,135 s each on 16 vCPUs (AMD EPYC).", "LDA forces on displaced atoms in VASP, 5 runs (24 atoms): 505 to 1,683 s each on 16 vCPUs (AMD EPYC, Intel Xeon).", "LDA permittivity and Born charges by perturbation theory in VASP (24 atoms): 1,418 s on 16 vCPUs (AMD EPYC).", "LDA relaxation under constant forces in VASP (24 atoms): 511 s on 16 vCPUs (AMD EPYC).", "LDA levels on a fine mesh in VASP (24 atoms): 318 s on 16 vCPUs (AMD EPYC).", "HSE06 single point in VASP, 2 runs (24 atoms): 483 to 847 s each on 32 vCPUs (Intel Xeon).", "dielectric-dependent hybrid single point in VASP (24 atoms): 596 s on 32 vCPUs (AMD EPYC)."]}